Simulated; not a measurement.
{"formula": "BaPdCuSn2", "space_group": "I-4m2", "property": "orbital make-up of the electronic states", "method": {"name": "r²SCAN, with Löwdin's projections of the states", "program": "our DFT code", "known_error": "In our tests on 61 crystals, our DFT code and VASP agreed within 0.05 eV on a centre and 1 point on a share nine times in ten, but another choice of orbitals often changes a share by 10 to 60% of itself, and typically moves a centre by 0.1 eV, or by 0.3 for an early metal's d and 0.7 for a metal's p."}, "notes": ["Our DFT code projects the states on free atoms' orbitals, made orthogonal by Löwdin's method, and our own script averages over energy, so counts and shares are approximate.", "A shell's centre is the mean energy of the middle 80% of its filled states, over all its element's atoms, and its marks are the means around their 10% and 90% points. Its count includes its share of the bonds, so a formally empty shell has one too.", "Energies are from the Fermi level, and states are counted down to −12 eV, or −17 for Ba 5p, Sn 5s and Sn 5p. A shell may have gaps between its marks, so its centre is a mean and needn't be a level. Weight in a distant band can pull a mark far out, and the centre too.", "Densities of states are of both spins, and are converged to about 5%, except beside narrow peaks and in dips. Those at the Fermi level are averaged over about 0.1 eV, so beside a steep edge they take in its tail.", "The rest of the states lies in shells that aren't named, such as most elements' outer s, or in no orbital, as between the atoms. Most metals' empty p shells aren't projected on, so their neighbours' counts and shares take in part of that weight.", "The empty d shell of Ba is projected on for the shares, and not for the counts.", "The d shell of Ba is wide enough to take in part of the neighbours' states, so its weight at the Fermi level can be too high.", "These states are calculated without spin–orbit coupling, which would split Ba 5p and Sn 5p."], "values": {"filled_shells": {"Ba 5p": {"electrons_per_atom": 6.0, "centre_eV": -13.48, "lower_mark_eV": -13.6, "upper_mark_eV": -12.9}, "Pd 4d": {"electrons_per_atom": 9.4, "centre_eV": -3.04, "lower_mark_eV": -4.1, "upper_mark_eV": -1.7}, "Cu 3d": {"electrons_per_atom": 9.8, "centre_eV": -2.93, "lower_mark_eV": -3.6, "upper_mark_eV": -2.3}, "Sn 5s": {"electrons_per_atom": 1.6, "centre_eV": -7.33, "lower_mark_eV": -8.7, "upper_mark_eV": -2.2}, "Sn 5p": {"electrons_per_atom": 3.2, "centre_eV": -2.42, "lower_mark_eV": -5.3, "upper_mark_eV": -0.3}}, "states_at_the_fermi_level_per_eV_per_atom": 0.52, "mean_states_per_eV_per_atom_in_ranges_from_the_fermi_level": {"−1.5 to 0 eV": 0.59, "−0.3 to 0 eV": 0.64, "0 to 0.3 eV": 0.44, "0 to 1.5 eV": 0.35}, "shares_at_the_fermi_level_percent": {"Sn 5p": 48, "Ba 5d": 24, "Pd 4d": 11, "Cu 3d": 5, "Sn 5s": 4, "the rest": 7}, "states_at_the_fermi_level_per_eV_per_atom_of_its_element": {"Ba 5d": 0.63, "Pd 4d": 0.29, "Cu 3d": 0.13, "Sn 5s": 0.053, "Sn 5p": 0.62}}, "structure": {"cell": {"a": 4.742, "c": 10.961}, "sites": [["Ba", "2a", 0, 0, 0], ["Pd", "2c", 0, 0.5, 0.25], ["Cu", "2d", 0, 0.5, 0.75], ["Sn", "4e", 0, 0, 0.3608]], "relaxed_in": "r²SCAN", "starting_structure": "a calculated one from the Alexandria database"}, "ground_state": {"method": "r²SCAN", "program": "our DFT code", "energy_above_hull_meV_per_atom": 62, "magnetic_order": "none"}, "notes_on_the_results": {"notes": ["Within 1.5 eV of the Fermi level the density of states, per eV and atom and averaged over about 0.1 eV, is highest (0.77) at −1.45 eV. It stays above half of that from −1.68 to +0.78 eV, which reaches beyond those 1.5 eV. Within 1.5 eV of the Fermi level it is lowest (0.16) at the upper end of that range."]}, "run_times": {"this_property": ["Our DFT code, r²SCAN single point with density of states, 2 runs (5 atoms, 8×8×8 k-mesh, 15×15×15 k-mesh for the density of states): 78 s to 1.8 min each on 4 vCPUs (Intel Xeon).", "Of these, the runs added for the analysis of the shells (methods run: r²SCAN) used 7.0 vCPU-minutes.", "Of these, the runs added for the analysis of the Fermi level (methods run: r²SCAN) used 5.2 vCPU-minutes.", "A calculation may also rest on runs that weren't added for it."]}}